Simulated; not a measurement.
{"step": "NiI* → Ni* + I*", "face": "NiSi(010)", "about": "Part of a network of reactions for the thermal atomic layer deposition of NiSi on itself. The slab was cut from the crystal at rev-vdW-DF2's lattice (a = 5.156, b = 3.364, c = 5.600 Å), and is 6.7 Å thick, with its lowest 40% of atoms held and Ni and Si outermost. In rev-vdW-DF2 its surface energy is 16% above that of the lowest face that was tried, (111), at chemical potentials midway between those of the film's equilibria with its two neighbouring solids. In rev-vdW-DF2's tests of this slab with Cl, CO and an adatom, a finer k-mesh than the energies' moved an energy of adsorption by up to 0.01 eV (0.9%), a wider cell (where the site was the same) by 0.05 eV (3.9%), and more held layers by 0.03 eV (2.3%), where the percentages are of those energies' mean size. Large adsorbates in the wide cell also shift the top atoms sideways, by up to 0.5 Å, which those tests don't cover. ", "method": "Plane-wave PAW DFT in our DFT code. rev-vdW-DF2 made the structures and vibrations, from starts that learned potentials proposed, and r²SCAN+rVV10, optB88-vdW and RPBE are single points on those structures. optB88-vdW is close kin to rev-vdW-DF2, so their agreement shows little, and RPBE has no dispersion, so it binds large fragments too weakly. A star marks what is adsorbed. Each fragment is alone in its cell on a clean face, where a film that grows is crowded and rough. Energies are electronic, with no zero-point energy unless they say so. The slab is Ni40Si40, with its lowest 32 atoms held, in a cell of 1.16 nm² by 22.5 Å, with a dipole correction. Its k-mesh is 2×2 shifted for structures and 3×3 shifted for energies, which are extrapolated from a Gaussian smearing of 0.2 eV. Each energy had a search for lower electronic states. rev-vdW-DF2's also tested for a magnet, and the other methods have spin only where it found one. Wavenumbers are with the slab held still, so by the reduced mass the stretch of a bond to one of its atoms is too low, by up to about half where that atom is much the lighter. Reactants and products are each at their lowest found, and apart, from runs that aren't among those timed here. Atoms count as bonded within 1.22 times the sum of their covalent radii plus 0.1 Å, and hollows of different stacking aren't told apart.", "search": "The learned potential PET-MAD began 18 scans and 40 guesses with the bonds half made, and refined the lowest, which it also tried at 24 other places. Another learned potential climbed from 32 copies of the lowest tops. DFT tried 3 of the lowest paths, and a lower one may exist. Moves between sites and conformers are taken to be faster than the step. One calculator jumped between all these structures, which is the likely cause of any warning on its trajectory's energy.", "known_errors": ["Against 15 barriers of small molecules on Ru, Rh, Ir and NiAl, derived from measurements (three are those of functionals that match molecular beams, one of them RPBE), the mean absolute error was 0.41 eV (46% of the mean size) in rev-vdW-DF2, 0.50 (55%) in r²SCAN+rVV10, 0.35 (39%) in optB88-vdW and 0.16 (18%) in RPBE. On average rev-vdW-DF2 put the 7 from the gas 0.56 eV (77%) too low, the 5 splittings on the surface 0.29 eV (31%) too low and the 3 recombinations 0.28 eV (22%) too high. In rev-vdW-DF2, 29 differences between them of over 0.2 eV (0.87 on average) were 58% off, and 86% had the right sign. So rev-vdW-DF2 missed our pass mark (0.2 eV and 25%, with differences under 50% off and 85% right in sign). RPBE met it. Trends between faces are barely tested. No measured case had a halogen, a precursor or a large ligand, or was on Mo or a silicide.", "In all 26 whole reactions that were checked against tabulated enthalpies (of metal halides, carbonyls and RuO₄), all four methods put the way from the gaseous precursor to the film too far uphill, by a mean 1.6 to 1.9 eV a molecule (47% to 57% of the mean size). Their spread doesn't show this error, and how it's shared among the steps is unknown.", "A random 162 steps were searched again on PET-MAD alone, about three times as hard and from another seed. In rev-vdW-DF2 its top was over 0.1 eV lower (about 14% of a typical barrier) in 24, and that much higher in 11. Only 10 of the lower ones were converged saddles that lead to the products, and those were at most 0.5 eV lower.", "As a test of the program alone, VASP made r²SCAN+rVV10 single points on the same structures for 1099 steps of smaller fragments without spin. Its barriers differed from our DFT code's by a mean 0.004 eV (0.6% of their mean size), and by at most 0.03."], "outcome": "The top is a saddle that was converged on DFT's forces, with a negative curvature along its mode. DFT relaxations from its two sides gave the structures before and after it. Those could stop at 0.05 eV/Å, so either may be a shelf and no true minimum.", "top_above_the_reactants_eV": {"rev-vdW-DF2": 0.29, "r²SCAN+rVV10": 0.27, "optB88-vdW": 0.26, "RPBE": 0.25, "range": "0.04 eV, 15% of their mean size (0.03 eV without RPBE)"}, "reaction_energy_eV": {"rev-vdW-DF2": 0.17, "r²SCAN+rVV10": 0.14, "optB88-vdW": 0.17, "RPBE": 0.21, "range": "0.07 eV, 41% of their mean size (0.03 eV without RPBE)", "signs": "agree"}, "rates": {"about": "By transition-state theory, at kT/h over the highest in free energy of the top and the two sides, with no tunnelling, diffusion or count of equivalent paths. Where two fragments meet, a constant is per site, and is to be multiplied by both coverages. The adsorbate's atoms vibrate harmonically on a rigid slab, with imaginary modes and those under 50 cm⁻¹ raised to that, which understates the entropy of what is loosely bound.", "°C": [200, 300, 400], "forward": {"rev-vdW-DF2_zero_point_change_to_the_top_eV": -0.01, "rev-vdW-DF2_prefactor_over_the_top_at_300_°C_per_s": "1.8e+12", "log10_rate_constant_per_s": {"rev-vdW-DF2": [9.3, 9.8, 10.2], "r²SCAN+rVV10": [9.4, 9.9, 10.3], "optB88-vdW": [9.5, 10.0, 10.4], "RPBE": [9.6, 10.1, 10.4], "range": [0.3, 0.3, 0.2], "range_without_RPBE": [0.2, 0.2, 0.2]}}, "backward": {"rev-vdW-DF2_zero_point_change_to_the_top_eV": 0.0, "rev-vdW-DF2_prefactor_over_the_top_at_300_°C_per_s": "1.3e+12", "log10_rate_constant_per_s": {"rev-vdW-DF2": [10.9, 11.1, 11.2], "r²SCAN+rVV10": [10.8, 11.0, 11.2], "optB88-vdW": [11.2, 11.4, 11.5], "RPBE": [11.7, 11.8, 11.8], "range": [0.9, 0.8, 0.6], "range_without_RPBE": [0.4, 0.4, 0.3]}}}, "in_rev-vdW-DF2": {"apart": {"NiI*": "Ni to 4 Ni and 3 Si; I to 2 Ni", "Ni*": "Ni to 4 Ni and 3 Si", "I*": "I to 1 Ni and 2 Si"}, "along_the_path": {"before": {"eV_against_the_top_on_the_structures_mesh": -0.24, "parting_Ni1–I2_Å": 2.52, "bonded": "Ni to 4 Ni and 3 Si; I to 1 Ni"}, "top": {"eV_against_the_top_on_the_structures_mesh": 0.0, "parting_Ni1–I2_Å": 3.41, "bonded": "Ni to 4 Ni and 3 Si; I to 1 Si"}, "after": {"eV_against_the_top_on_the_structures_mesh": -0.1, "parting_Ni1–I2_Å": 4.27, "bonded": "Ni to 4 Ni and 3 Si; I to 1 Ni and 2 Si"}}, "at_the_top": {"bonds_to_the_slab_Å": {"Ni1–Si(s)": [2.18, 2.19, 2.35], "Ni1–Ni(s)": [2.4, 2.6, 2.6, 2.65], "I2–Si(s)": [2.57]}, "bader_charge_e": -0.71, "bader_charges_e": {"Ni1": -0.32, "I2": -0.39}, "work_function_eV": {"clean": 5.01, "with_it": 5.04}, "d_band_centre_of_the_bonded_atoms_when_clean_eV": -2.02, "largest_move_of_a_slab_atom_Å": 0.24, "wavenumbers_cm-1": "25i 30 119 166 214 236", "structure_Å": "Ni1 0.00 0.00 0.45; I2 -0.66 -2.71 2.41; Si(s) 1.06 0.12 -1.64; Ni(s) -0.54 -1.53 -1.58; Ni(s) -1.16 1.07 -1.61; Si(s) 0.17 2.15 0.11; Si(s) -2.06 -0.57 0.01; Ni(s) 1.88 -1.40 -0.05; Ni(s) 2.34 1.12 -0.09; Si(s) 0.29 -3.03 0.04"}}, "run_times": ["a search for a fragment's poses with the learned potential PET-MAD (82 atoms): 146 s on 16 vCPUs (AMD EPYC).", "a search for a step's saddles with the learned potential PET-MAD (82 atoms): 679 s on 16 vCPUs (Intel Xeon).", "rev-vdW-DF2 search for a saddle and its ends in our DFT code, with the learned potential PET-MAD choosing the steps (82 atoms): 880 s on 16 vCPUs (AMD EPYC).", "rev-vdW-DF2 relaxation of a slab in our DFT code (80 atoms): 40 s on 16 vCPUs (Intel Xeon).", "rev-vdW-DF2 single point on a slab in our DFT code, with a search for lower electronic states, 3 runs (80 to 82 atoms): 25 to 288 s each on 16 vCPUs (AMD EPYC, Intel Xeon).", "r²SCAN+rVV10 single point on a slab in our DFT code, with a search for lower electronic states, 2 runs (80 to 82 atoms): 243 to 253 s each on 16 vCPUs (Intel Xeon).", "optB88-vdW single point on a slab in our DFT code, with a search for lower electronic states, 2 runs (80 to 82 atoms): 48 to 131 s each on 16 vCPUs (Intel Xeon).", "RPBE single point on a slab in our DFT code, with a search for lower electronic states, 2 runs (80 to 82 atoms): 28 to 66 s each on 16 vCPUs (AMD EPYC, Intel Xeon).", "searches for saddles and their ends with a learned potential, and not DFT (82 atoms): 15 s on one shared H100.", "rev-vdW-DF2 force constants of an adsorbate by finite differences in our DFT code (82 atoms): 177 s on 16 vCPUs (AMD EPYC)."]}